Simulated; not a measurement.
{"property": "migration barrier, by several methods", "host": "BAs", "host_structure": "zinc-blende", "defect": "interstitial Mo", "charge": 1, "unpaired_electrons": 1, "definition": "The highest point of the lowest path that was found on which the guest can travel without end in at least one direction, counted from the defect's lowest form (a form is a relaxed local minimum), at a fixed charge and spin. As for diffusion in equilibrium, the path needn't pass through that form, though a guest that starts there has to get out of it first. The guest may take a host atom's site while that atom stays beside it (within 3.3 Å for the lowest form, unless the path has a lower one, and about 4.7 Å on the way, or 0.3 Å more in the larger cell). It leaves out the energy to form the defect, and any trapping at others. That path is r²SCAN's, for travel in all three dimensions. A rough first look in r²SCAN tried the charges +4, +3, +2, +1 and 0. This one was taken as the lowest of those over part of the gap. It needn't be the stable one at a given Fermi level.", "in_every_method": "The structures are r²SCAN's, in fixed supercells on the host's r²SCAN lattice, and the other methods' values are at those. A method shares the doubts of those that it builds on. There is no zero-point, thermal or spin–orbit term, and the two functionals have no added dispersion term. The number of unpaired electrons is held. A charged cell has a uniform background, and no correction, which would nearly cancel in a barrier.", "check_against_measurements": "Only the two functionals were set against measurements of anything like this defect. The search can miss a lower form or path, which no later method would mend, and a measured barrier can include trapping or be along a harder direction.", "methods": [{"method": "r²SCAN", "program": "dft", "how": "Plane-wave PAW DFT, on the host's r²SCAN lattice, with the supercell fixed and all atoms free. Forms were relaxed from many starts and joined by climbing-image elastic bands, in r²SCAN at 420 eV, in 64 sites with 2×2×2 k-points. The search then went on from its low forms and hops in 216 sites with one mean-value k-point. In all it took 161 relaxations and 118 bands in r²SCAN. r²SCAN's barrier is from single points on the deciding structures, at 520 eV with 2×2×2 k-points. Those runs were made earlier, and aren't among the times below.", "known_error": "It missed 10 loosely measured barriers of interstitials, most in nitrides, by 0.43 eV on average (at worst 1.15 too low).", "doubts": ["Some of these results are doubtful; see the notes after them."], "barrier_eV": 3.33, "notes_on_the_results": {"doubts": ["If the spin changes on the way, to 3 unpaired electrons, the barrier in r²SCAN could be as low as 3.10 eV. The crossing between the spins wasn't calculated.", "If the spin changes on the way, to 3 unpaired electrons, the barrier in HSE06 could be as low as 3.05 eV. The crossing between the spins wasn't calculated. That was in the earlier runs, in which HSE06 also relaxed the structures."]}}, {"method": "HSE06", "program": "dft", "how": "r²SCAN's value, plus the change from r²SCAN to HSE06 in self-consistent single points, in 64 sites at 520 eV with 2×2×2 k-points.", "known_error": "With its own structures it did about as well as r²SCAN on those.", "barrier_eV": 3.38}, {"method": "RPA+ on r²SCAN's orbitals", "program": "dft", "how": "r²SCAN's value, plus the change from r²SCAN to exact exchange with random-phase correlation and a local short-range correction, evaluated once on r²SCAN's orbitals. That is for the whole cell of 64 sites at 500 eV, without the cores' correlation, at the one k-point (½, ½, 0).", "known_error": "It wasn't checked on this sort of defect, and was no nearer than r²SCAN to other guests' measured barriers. Another k-point moved its change by up to 0.24 eV in a test with a small gap, and by 0.03 or less in four others.", "doubts": ["Some of these results are doubtful; see the notes after them."], "barrier_eV": 3.53, "each_run_with_its_scf": ["22.9 minutes on 32 vCPUs, with 23 GiB", "27.3 minutes on 32 vCPUs, with 23 GiB"], "notes_on_the_results": {"doubts": ["r²SCAN's own value at that k-point differs by 0.35 eV from that with the cell's usual sampling, so the defect's levels disperse or its state differs."]}}, {"method": "RPA+ on HSE06's orbitals", "program": "dft", "how": "HSE06's value, plus the change from HSE06 to exact exchange with random-phase correlation and a local short-range correction, evaluated once on HSE06's orbitals. That is for the whole cell of 64 sites at 500 eV, without the cores' correlation, at the one k-point (½, ½, 0).", "known_error": "It wasn't checked on this sort of defect, and was no nearer than r²SCAN to other guests' measured barriers. Other k-points moved its change by up to 0.05 eV in five hops in Si and Ge.", "doubts": ["Some of these results are doubtful; see the notes after them."], "barrier_eV": 3.52, "each_run_with_its_scf": ["26.6 minutes on 32 vCPUs, with 28 GiB", "38.7 minutes on 32 vCPUs, with 28 GiB"], "notes_on_the_results": {"doubts": ["HSE06's own value at that k-point differs by 0.33 eV from that with the cell's usual sampling, so the defect's levels disperse or its state differs."]}}, {"method": "CCSD(T) embedded in RPA+", "program": "dft", "how": "The value in RPA+ on HSE06's orbitals, plus the change when coupled cluster with singles, doubles and perturbative triples replaces it for a region around the defect, in the same cell and at the same k-point. It keeps about 8 to 11 virtual natural orbitals for each occupied one, with an MP2 correction for more. The rest of the crystal stays in RPA+.", "known_error": "It wasn't checked on this sort of defect, and was no nearer than r²SCAN to other guests' measured barriers. A larger region or more virtual orbitals moved it by up to 0.03 eV in five simple closed-shell hops.", "why_null": "It wasn't run, since a region of whole shells, with all the nearest neighbours of the atoms that change, would have over about 33 occupied orbitals, the limit that was set for these machines' memory.", "barrier_eV": null}], "structures": {"about": "r²SCAN's places in the smaller cell, in Å, of the atoms near the change, at the minimum and then at the saddle, where like atoms are paired by nearness. The saddle needn't lie beside the minimum, so the arrows needn't show a single hop, and an atom's periodic image may be nearer to the guest than the place that is shown.", "unit_cell_ang": [[4.784, 0.0, 0.0], [0.0, 4.784, 0.0], [0.0, 0.0, 4.784]], "supercell_ang": [[0.0, 0.0, 9.568], [9.568, 0.0, 0.0], [0.0, 9.568, 0.0]], "atoms": ["Mo 0.00 0.00 0.00 → 0.92 0.47 -0.84", "B 1.16 -1.26 -1.26 → 1.23 -1.47 -1.22", "B -1.26 1.16 -1.26 → -1.28 1.23 -1.27", "B -1.26 -1.26 1.16 → -1.16 -1.16 1.20", "B 1.31 1.31 1.31 → 1.26 1.24 1.32", "As 2.54 0.08 0.08 → 2.84 0.12 0.34", "As -0.01 0.00 -2.57 → -0.28 0.11 -2.79", "As 0.08 2.54 0.08 → -0.01 2.56 0.06", "As 0.08 0.08 2.54 → 0.02 0.02 2.43", "As -0.01 -2.57 0.00 → 0.00 -2.43 0.03", "As -2.57 -0.01 0.00 → -2.39 0.02 0.00", "As 2.41 2.41 -2.38 → 2.37 2.39 -2.35", "B 3.62 1.23 -1.20 → 3.70 1.24 -1.15", "B 1.23 1.23 -3.61 → 1.17 1.24 -3.68", "B 1.23 3.62 -1.20 → 1.21 3.66 -1.18"]}, "run_times": ["r²SCAN single point, in the DFT code, 2 runs (65 atoms): 32 to 51 s each on 16 vCPUs (AMD EPYC).", "HSE06 single point, in the DFT code, 2 runs (65 atoms): 216 to 565 s each on 16 vCPUs (AMD EPYC).", "RPA+ single point on r²SCAN's orbitals, in the DFT code, 2 runs (65 atoms): 1,378 to 1,639 s each on 32 vCPUs (Intel Xeon).", "RPA+ single point on HSE06's orbitals, in the DFT code, 2 runs (65 atoms): 1,598 to 2,324 s each on 32 vCPUs (Intel Xeon)."]}